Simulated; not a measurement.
{"formula": "BaSn2O3", "space_group": "C2", "property": "piezoelectric response", "method": {"name": "r²SCAN, from the Berry phases and stresses of strained cells, the Born charges and the vibrations at Γ, at 0 K", "program": "dft", "known_error": "In our tests of r²SCAN on three crystals like wurtzite, d₃₃ was 2 to 20% from the measured one, and a soft crystal's coefficients, or those whose electrons' and atoms' parts largely cancel, can be much further off."}, "notes": ["The coefficients are the independent ones of one domain, in Voigt's notation, with x along a and y in the plane of a and b. e is for a held strain, and d for a free crystal. Both change sign in the inverted crystal.", "The values leave out spin–orbit coupling.", "The remaining notes are on the crystal's structure and ground state.", "The gap in r²SCAN is typically 20 to 30% too narrow, by our tests."], "caution": "Some of these results are doubtful; see the notes after them.", "structure": {"cell": {"a": 10.731, "b": 5.851, "c": 8.148, "beta": 92.01}, "sites": [["Ba", "2a", 0, 0, 0], ["Ba", "2b", 0, -0.0066, 0.5], ["Sn", "4c", 0.1772, 0.5013, 0.7225], ["Sn", "4c", 0.1781, 0.4699, 0.1982], ["O", "4c", 0.1396, 0.8496, 0.7587], ["O", "4c", 0.1401, 0.1289, 0.2627], ["O", "4c", 0.163, 0.3767, 0.9549]], "relaxed_in": "r²SCAN", "starting_structure": "a calculated one from the Open Quantum Materials Database"}, "values": {"largest_longitudinal_e_C_per_m2": 0.5, "largest_longitudinal_d_pC_per_N": null, "largest_shear_d_pC_per_N": null, "size_of_hydrostatic_d_pC_per_N": 4.7, "largest_longitudinal_g_mV_m_per_N": 132, "largest_thickness_coupling_k2_percent": 3.2, "largest_shear_thickness_coupling_k2_percent": null, "largest_clamped_film_e31f_C_per_m2": 0.41, "largest_harvesting_figure_GPa": 1.4, "e_C_per_m2": {"e14": -0.11, "e16": 0.35, "e21": 0.27, "e22": 0.23, "e23": 0.05, "e25": -0.27, "e34": 0.16, "e36": 0.0}, "d_pC_per_N": null, "elastic_constants_GPa": {"C11": 65.0, "C12": 25.0, "C13": 36.5, "C22": 58.1, "C23": 20.0, "C33": 86.8, "C44": 8.5, "C55": 15.2, "C66": 17.6, "C15": -3.8, "C25": 1.5, "C35": -1.5, "C46": 2.8}}, "ground_state": {"method": "r²SCAN", "program": "dft", "energy_above_hull_meV_per_atom": 92, "magnetic_order": "none"}, "notes_on_the_results": {"notes": ["Strain coefficients, for a free crystal, as calculated but too unsure to count: d₁₄ = −21.4, d₁₆ = 23.5, d₂₁ = 2.7, d₂₂ = 3.8, d₂₃ = −1.8, d₂₅ = −17.8, d₃₄ = 19.3 and d₃₆ = −2.8 pC/N.", "The longitudinal e is largest in size along (x, y, z) = (−0.69, 0.64, 0.33), at +0.50 C/m². Of that, −0.05 comes from the electrons with the atoms held, and +0.55 from the atoms' shifts.", "A plate's most nearly longitudinal thickness vibration has a coupling k² of up to 3.2%, with the plate's normal along (x, y, z) = (−0.56, 0.72, 0.41). Along it, the static permittivity with the cell held is 14.1, and the stiffness against stretching is 56 GPa. A shear thickness vibration's k² is too unsure to count as a result, since a small error in the forces would change it by more than a quarter.", "In a film that its substrate holds in the plane, the transverse coefficient e₃₁,f, which is the charge on its faces for a stretch in the plane, is up to 0.41 C/m² in size, with the film's normal along (x, y, z) = (−0.50, 0.81, 0.30). With that normal, e₃₁,f is −0.41 C/m² for a stretch along (x, y, z) = (0.41, −0.08, 0.91), against −0.19 for one across that. Of the −0.41, +0.10 comes from the electrons with the atoms held, and −0.51 from the atoms' shifts, to which the vibration at 64 cm⁻¹ (73% Ba and 23% Sn, by kinetic energy) gives −0.39. The harvesting figure e₃₁,f²/ε is up to 1.4 GPa, with the normal along (x, y, z) = (−0.44, 0.84, 0.31), where the film's relative permittivity is 14.0.", "The strain coefficients d are too unsure to count one by one, since together they would change by more than a quarter with C₁₁, C₂₂, … C₆₆ each 1 GPa stiffer and the vibrations stiffer by their likely error. Most of that change comes from the vibrations, the lowest of which is at 44 cm⁻¹. So stiffened, the largest longitudinal d would be 13.1 pC/N and the largest shear coefficient would be 24.0 pC/N. A plate's largest voltage coefficient g is less sensitive, and is 132 mV m/N in size, with the field along (x, y, z) = (−0.50, 0.63, 0.60). The hydrostatic coefficient, which is the polarisation that an equal pressure on all sides gives, is less sensitive, and is 4.7 pC/N in size. For a field along the polar axis, in whichever sense gives the larger result, the least of the three principal strain coefficients is −8.7 pC/N.", "Those oversensitive figures came out as follows: the shear k² 6.6%, the largest longitudinal d 17.5 pC/N and the largest shear coefficient 33.7 pC/N.", "The remaining notes are on the crystal's structure and ground state.", "Another structure of this formula, one from OQMD in space group C2/c, lies 8 meV per atom below the crystal."]}, "run_times": {"this_property": ["r²SCAN DFPT Γ-point phonons, permittivity and Born charges with their ground state (12 atoms, 64 k-points, further k-points of its own for the field's response): 65 s on 16 vCPUs (AMD EPYC).", "r²SCAN DFPT Γ-point phonons with their ground state (12 atoms, 240 k-points): 87 s on 16 vCPUs (AMD EPYC).", "r²SCAN single point with Berry-phase polarisation, 9 runs (12 atoms, 75 k-points): 20 to 31 s each on 4 vCPUs (AMD EPYC), summing to 3.5 min.", "Together these used 55 vCPU-minutes."]}}